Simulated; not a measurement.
{"formula": "Pb2VF8", "space_group": "C2/m", "property": "band gap", "method": {"name": "HSE06, without phonons or spin–orbit coupling, but for the values that name the coupling", "program": "dft", "known_error": "In our tests on 44 magnetic insulators of 3d metals, HSE06 missed the measured gap, mostly an edge of absorption, by 0.7 eV on average, and was usually too wide."}, "notes": ["Whether the gap is direct is judged in the zone of the magnetic cell, which is twice as large as the crystal's primitive cell and folds its bands.", "Excitations within a partly filled d shell can absorb light far below this gap.", "That is with the moments along c, and is only an estimate, since a magnet's band edges may be other states in the two methods.", "The remaining notes are on the crystal's structure and ground state.", "r²SCAN+U can choose the wrong magnetic order, or give one to a crystal that really has none.", "A U can give moments to a compound with one d electron that really has none, as it does the metal SrVO₃, and VO₂, whose ions really pair."], "caution": "The crystal's structure or ground state is in some doubt; see the notes after the results.", "structure": {"cell": {"a": 10.349, "b": 7.516, "c": 4.749, "beta": 109.66}, "sites": [["Pb", "4i", 0.3421, 0, 0.6465], ["V", "2a", 0, 0, 0], ["F", "4i", 0.1094, 0, 0.7814], ["F", "4i", 0.4168, 0, 0.1912], ["F", "8j", 0.1141, 0.176, 0.2477]], "relaxed_in": "r²SCAN+U (U = 1 eV on V)", "starting_structure": "a calculated one from the Alexandria database"}, "values": {"band_gap_eV": 3.25, "gap_type": "indirect, but nearly direct", "least_direct_gap_eV": 3.27, "band_gap_with_spin_orbit_eV": 3.25, "sizes_of_the_largest_moments_within_atomic_spheres_μB": {"V": 0.76}}, "ground_state": {"method": "r²SCAN+U", "program": "dft", "energy_above_hull_meV_per_atom": 0, "band_gap_eV": 1.6, "band_gap_with_spin_orbit_eV": 1.59, "magnetic_order": "antiferromagnetic", "kind_of_order_is_decided_in_this_method": false}, "notes_on_the_results": {"notes": ["Spin–orbit coupling doesn't change the gap in r²SCAN+U on this structure, and so is taken not to change HSE06's.", "The remaining notes are on the crystal's structure and ground state.", "The magnetic order is undecided, since the lowest states are too close to rank with confidence.", "The gap depends on the order: in r²SCAN+U and on the same k-points, another state, with a net moment of 1.0 μB per formula unit, has a gap that is 0.16 eV narrower."]}, "run_times": {"this_property": ["HSE06 single point with band energies (22 atoms, 24 k-points, bands at 5 k-points, spin-polarised): 28 s on 16 vCPUs (AMD EPYC)."]}}